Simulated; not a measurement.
{"formula": "Ca2MnPt4Ge3", "space_group": "P-4m2", "property": "relaxed structure and formation energy", "method": {"name": "r²SCAN", "program": "our DFT code", "known_error": "On magnetic metals in our tests, it missed measured formation enthalpies by 0.08 eV per atom and volumes by 2% on average. Its competing phases and elements may have used any of our builds. Put on one zero, their energies agreed within 0.13 meV per atom in nine of ten, but about one magnetic run in fifty ended in another state."}, "notes": ["A learned potential took the relaxation's first steps, and DFT finished it. No distortion of lower symmetry was looked for, except any that an order of spins or orbitals brings, so the crystal may be unstable against one.", "The values with spin–orbit coupling rest on a further run, with no atom moved and the spins started along c. All the others leave it out. In our tests on six compounds, our DFT code and VASP differed by 0.01 eV per atom on average in the coupling's effect on the formation energy.", "The hull is built from a list of measured and predicted phases of these elements, in the same method. Most of those were relaxed by a learned potential and then loosely by DFT, which in a few left the potential's cell as it was.", "In our tests the cohesive energies of 22 transition metals missed by 0.4 eV per atom on average, and a compound carries its elements' errors in proportion.", "The states at the Fermi level are averaged over about 0.1 eV.", "A label such as Pt1 counts that element's sites, in the structure's order.", "The formation energy is relative to fcc Ca, antiferromagnetic δ-Mn (lower in r²SCAN than its usual form), fcc Pt and diamond Ge.", "Our list of phases has no other structure of this formula, so none was compared.", "r²SCAN can give a metal moments that are too large, or that the real one lacks, and can choose the wrong order."], "caution": "Some of these results are doubtful; see the notes after them.", "structure": {"cell": {"a": 4.227, "c": 10.468}, "sites": [["Ca", "2g", 0, 0.5, 0.2526], ["Mn", "1a", 0, 0, 0], ["Pt", "1c", 0.5, 0.5, 0.5], ["Pt", "1d", 0, 0, 0.5], ["Pt", "2g", 0, 0.5, 0.8636], ["Ge", "1b", 0.5, 0.5, 0], ["Ge", "2g", 0, 0.5, 0.632]], "relaxed_in": "r²SCAN", "before_relaxation": {"source": "a calculated one from the Alexandria database", "space_group": "P-4m2", "cell": {"a": 4.154, "c": 10.98}, "sites": [["Ca", "2g", 0, 0.5, 0.2507], ["Mn", "1a", 0, 0, 0], ["Pt", "1c", 0.5, 0.5, 0.5], ["Pt", "1d", 0, 0, 0.5], ["Pt", "2g", 0, 0.5, 0.8584], ["Ge", "1b", 0.5, 0.5, 0], ["Ge", "2g", 0, 0.5, 0.6353]]}}, "values": {"formation_energy_eV_per_atom": -0.843, "energy_above_hull_meV_per_atom": 26, "cohesive_energy_eV_per_atom": 5.02, "band_gap_eV": 0.0, "states_at_fermi_level_per_eV_per_atom": 0.54, "unenhanced_sommerfeld_coefficient_mJ_per_K2_per_mol_of_atoms": 1.27, "density_g_per_cm3": 10.06, "volume_Å3_per_atom": 18.71, "magnetic_order": "antiferromagnetic", "kind_of_order_is_decided_in_this_method": true, "net_moment_μB_per_formula_unit": 0.0, "formation_energy_with_spin_orbit_eV_per_atom": -0.823, "band_gap_with_spin_orbit_eV": 0.0, "states_at_fermi_level_with_spin_orbit_per_eV_per_atom": 0.52, "dimensions_of_bonding": 3, "is_polar": false, "nearest_neighbours_Å": {"Pt–Ge": 2.42, "Mn–Pt": 2.55, "Ca–Ge": 3.22}, "neighbours": {"Ca": "6 Ge (4 at 3.22 and 2 at 3.38 Å), 8 Pt (4 at 3.23 and 4 at 3.34 Å) and 2 Mn at 3.38 Å [1 more Ge at 3.97 Å]", "Mn": "4 Pt at 2.55 Å, 4 Ge at 2.99 Å and 4 Ca at 3.38 Å [distorted cuboctahedron]", "Pt1 and Pt2": "4 Ge at 2.53 Å, 4 Pt at 2.99 Å and 4 Ca at 3.34 Å", "Pt3": "3 Ge (1 at 2.42 and 2 at 2.55 Å), 2 Mn at 2.55 Å and 4 Ca at 3.23 Å", "Ge1": "4 Pt at 2.55 Å, 4 Mn at 2.99 Å and 4 Ca at 3.38 Å [distorted cuboctahedron]", "Ge2": "5 Pt (1 at 2.42 and 4 at 2.53 Å) and 4 Ca at 3.22 Å"}, "lowest_mixture_of_other_formulas": [{"formula": "CaPt2Ge2", "space_group": "P2_1/c", "share_of_atoms": 0.5, "formation_energy_eV_per_atom": -0.848, "structure_is_from": "OQMD"}, {"formula": "CaPtGe", "space_group": "Pnma", "share_of_atoms": 0.3, "formation_energy_eV_per_atom": -0.979, "structure_is_from": "the Materials Project"}, {"formula": "MnPt", "space_group": "P4/mmm", "share_of_atoms": 0.2, "formation_energy_eV_per_atom": -0.76, "structure_is_from": "the Materials Project"}], "energy_above_that_mixture_meV_per_atom": 26}, "notes_on_the_results": {"notes": ["In a separate calculation of its elastic constants at 0 K, a strain lowered the structure's energy, so it came out mechanically unstable. These values are for it undistorted."]}, "run_times": {"relaxation_and_ground_state": ["The learned potential PET-OMat, first guess at the structure, which DFT may not use (10 atoms): 10 s on 4 vCPUs (AMD EPYC).", "Our DFT code, r²SCAN single point, 5 runs (10 atoms, spin-polarised): from 15 s (64 k-points) to 26 s (216 k-points, light settings) on 4 vCPUs (AMD EPYC), summing to 1.8 min.", "Our DFT code, r²SCAN single point, 8 runs (spin-polarised): from 15 s (10 atoms, 486 k-points) to 37 s (20 atoms, 243 k-points) on 16 vCPUs (AMD EPYC), summing to 3.3 min.", "Our DFT code, r²SCAN relaxation, 3 runs (spin-polarised): from 16 s (10 atoms, 196 k-points, 5 steps) to 37 s (20 atoms, 100 k-points, 6 steps) on 16 vCPUs (AMD EPYC), summing to 87 s.", "Our DFT code, r²SCAN single point with band energies (20 atoms, 243 k-points, bands at 65 k-points, spin-polarised): 86 s on 16 vCPUs (AMD EPYC).", "Our DFT code, r²SCAN single point with density of states (20 atoms, 75 k-points, 600-point k-mesh for the density of states, spin-polarised): 48 s on 16 vCPUs (AMD EPYC).", "Our DFT code, r²SCAN+SOC single point with density of states (20 atoms, 75 k-points, 600-point k-mesh for the density of states): 90 s on 16 vCPUs (AMD EPYC).", "Together these used 2.4 vCPU-hours."]}}